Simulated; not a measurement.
{"formula": "K3Ta2AsSe11", "space_group": "Cc", "property": "the band gap as a Kohn–Sham gap plus an explicit derivative discontinuity", "method": {"name": "the GLLB-SC potential, starting from the crystal as relaxed in r²SCAN+rVV10", "program": "GPAW 26.7.0", "run_in": "GLLB-SC", "in_general": "Kuisma and colleagues' potential (2010) models exact exchange, and jumps when an electron is added. It runs self-consistently on the ground state's structure, in any antiferromagnetic order, without spin–orbit coupling. Against measured gaps (Tran and Blaha's list, 2017), at measured cells, ours err by 0.35 eV without bias for 29 common s–p semiconductors. They average 0.8 eV too high for 19 wide-gap insulators, and 0.9 too low for four copper(I) compounds. GPAW gives the levels and the discontinuity, and our own scripts find the band edges. Any check in JDFTx uses pseudopotentials from an atomic solver of our own, since it can't read GPAW's files."}, "structure": {"cell": {"a": 14.902, "b": 12.882, "c": 9.946, "beta": 100.61}, "sites": [["K", "4a", 0, 0.0674, 0], ["K", "4a", 0.1174, 0.417, 0.7547], ["K", "4a", 0.2431, 0.0751, 0.6626], ["Ta", "4a", 0.1988, 0.2286, 0.2728], ["Ta", "4a", 0.3832, 0.2921, 0.0878], ["As", "4a", 0.4604, 0.1495, 0.8173], ["Se", "4a", 0.0372, 0.1703, 0.6742], ["Se", "4a", 0.087, 0.3117, 0.0724], ["Se", "4a", 0.1174, 0.3497, 0.4268], ["Se", "4a", 0.1271, 0.076, 0.3299], ["Se", "4a", 0.2031, 0.2019, 0.0127], ["Se", "4a", 0.2986, 0.4656, 0.0264], ["Se", "4a", 0.3078, 0.4062, 0.2521], ["Se", "4a", 0.332, 0.248, 0.4838], ["Se", "4a", 0.3683, 0.1554, 0.2945], ["Se", "4a", 0.3915, 0.3159, 0.8284], ["Se", "4a", 0.395, 0.0922, 0.0123]], "relaxed_in": "r²SCAN+rVV10", "starting_structure": "a measured one from the Crystallography Open Database"}, "values": {"band_gap_in_GLLB-SC_in_eV": 2.19, "excess_of_the_least_direct_gap_over_the_band_gap_in_GLLB-SC_in_eV": 0.04}, "notes_on_the_results": {"notes": ["Band gap in GLLB-SC, by GPAW, on the structure that r²SCAN+rVV10 gave: 2.19 eV, indirect, from a point near k = (0.4, 0, 0.38) to a point near k = (0.82, 0, −0.58). At their nearest, the two edges' k-points lie 0.19 Å⁻¹ apart. The least direct gap is 2.24 eV, at a point near k = (0.68, 0.06, 0.39). Here k is in the reciprocal axes of the conventional cell.", "The Kohn–Sham levels lie 1.53 eV apart, and the derivative discontinuity raises the empty ones by 0.66 eV.", "Band gap in r²SCAN+rVV10 itself, by our DFT code in the ground state: 1.45 eV, indirect, from a point near k = (0, 0.65, 0) to a point near k = (0.85, 0, −0.58)."]}, "run_times": {"this_calculation": ["GPAW, GLLB-SC ground state and band-edge search (34 atoms, 12 k-points): 1.8 h on 16 vCPUs (Intel Xeon)."]}}